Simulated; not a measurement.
{"formula": "Sr7Hf(BO3)6", "space_group": "R-3", "property": "core-level binding energy in X-ray photoemission", "of": {"line": "Sr 3d5/2"}, "method": {"name": "HSE06 without the valence electrons' spin–orbit coupling, with a core electron taken out of one atom in a supercell of 64 atoms, and the valence electrons relaxed (ΔSCF)", "program": "dft", "known_error": "In our tests without moments, this calculation in HSE06 put 15 measured lines of elements past Ti too low by 0.4 to 2.8 eV, so only differences between one element's crystals should be set against measurements."}, "notes": ["The hole leaves the supercell charged. The DFT code adds 0.73 eV for its periodic images, with the electrons' permittivity of 3.0 that it gives in r²SCAN.", "Counted from the valence band's top, an energy tells as much of that top as of the atom's charge, and a spectrum that is counted from the Fermi level would lie higher.", "The sites of Sr are numbered as the structure lists them, and a value without a site is the mean over its atoms.", "The energies are the calculation's own, with no measured line to set their scale. In the supercell, the DFT code's search for a lower state of the electrons was off. Satellites, vibrations and surfaces are left out.", "The remaining notes are on the crystal's structure and ground state.", "The gap in r²SCAN is typically 20 to 30% too narrow, by our tests."], "structure": {"cell": {"a": 12.497, "c": 9.413}, "sites": [["Sr", "3a", 0, 0, 0], ["Sr", "18f", 0.0406, 0.4628, 0.316], ["Hf", "3b", 0, 0, 0.5], ["B", "18f", 0.0553, 0.1988, 0.2429], ["O", "18f", 0.0067, 0.7428, 0.7992], ["O", "18f", 0.0399, 0.1561, 0.3844], ["O", "18f", 0.0475, 0.8669, 0.1581]], "relaxed_in": "r²SCAN", "starting_structure": "a calculated one from the Materials Cloud three-dimensional crystals database, as copied in the data set Massive Atomic Diversity"}, "values": {"binding_energy_from_the_valence_band_top_eV": 129.72, "binding_energy_from_the_valence_band_top_by_site_eV": {"Sr1": 129.38, "Sr2": 129.78}, "counted_from": "the valence band's top"}, "ground_state": {"method": "r²SCAN", "program": "dft", "energy_above_hull_meV_per_atom": 0, "magnetic_order": "none"}, "notes_on_the_results": {"notes": ["The same calculation in plain r²SCAN gives a mean of 131.87 eV. Part of that difference is the core's own, and alike in all of the element's crystals."]}, "run_times": {"this_property": ["HSE06 single point (32 atoms, 18 k-points): 26 s on 16 vCPUs (AMD EPYC).", "r²SCAN DFPT permittivity and Born charges with their ground state (32 atoms, 3×3×3 k-mesh, further k-points of its own for the field's response): 23 s on 16 vCPUs (AMD EPYC).", "pydefect, image-charge correction: 2 s on 4 vCPUs (AMD EPYC).", "HSE06 ΔSCF core-level binding energy from a ground state and a spin-polarised core-hole run (64 atoms, 9 k-points): 15 min on 16 vCPUs (AMD EPYC).", "HSE06 ΔSCF core-level binding energy from a ground state and a spin-polarised core-hole run (64 atoms, 9 k-points): 21 min on 32 vCPUs (AMD EPYC).", "r²SCAN single point (32 atoms, 18 k-points): 14 s on 4 vCPUs (AMD EPYC).", "r²SCAN ΔSCF core-level binding energy from a ground state and a spin-polarised core-hole run, 2 runs (64 atoms, 9 k-points): 52 s to 1.7 min each on 16 vCPUs (AMD EPYC).", "Together these used 16 vCPU-hours."]}}